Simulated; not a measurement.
{"material": "amorphous Al₆₃Sc₂₃Si₁₄ oxynitride with 50% N", "nominal_atomic_percent": {"Al": 27.93, "N": 27.84, "O": 27.84, "Sc": 10.2, "Si": 6.21}, "how_its_cells_were_made": "The learned potential PET-MAD-S 1.6 cooled 6 melts of about 97 atoms (starting temperature 3400 to 3800 K) at 74 to 84 K/ps, with its pressure corrected to DFT's, to 45% of their starting temperature, and then to 300 K in a few ps. VASP, in r²SCAN+rVV10 without spin, then relaxed each glass's atoms and volume at 0 K. Springs kept the hot anions from pairing. So fast a quench leaves more disorder than a real glass has, and the composition may really crystallise or unmix.", "cells": 6, "density": {"method": "The volume that VASP's r²SCAN+rVV10 gave after the learned potential's quench.", "known_error": "It was 4% from the measured density (root mean square) in 45 oxide glasses and dense films.", "g_per_cm3": 3.22}, "thermal_conductivity": {"method": "Calculated by the harmonic theory of Allen and Feldman, in r²SCAN+rVV10 without spin, by our plane-wave PAW DFT code. That relaxed each cell's atoms again at its volume, to 0.003 eV/Å, and found its force constants by perturbation theory, at 500 eV and Γ. They were interpolated to 4×4×4 wavevectors, with the long-ranged forces of the Born charges. A mode's diffusivity sums its couplings to the others by the heat flux, and we gave that sum's delta function a Gaussian's standard deviation of 1.5 to 1.6 meV, which is four spacings of the lower half of the modes. The modes have Bose–Einstein statistics, and the structure is frozen at every temperature. Anharmonicity, the long free paths of sound waves, any electrons' heat and a film's interfaces are left out.", "known_error": "It usually reads low, and it failed its check on films. For about 55 bulk oxide glasses at room temperature, it gave a median 0.8 of the measured value, and 0.65 to 1.1 for eight in ten. About a quarter of those were measured as diffusivities, which we multiplied by our own heat capacities. For 19 oxide and nitride films the median was 0.8 too, but that range was 0.5 to 1.6, and it predicted the changes between one laboratory's films no better than assuming none. In–Zn and In–Ga–Zn oxides read 0.45 to 0.75, and no oxide of Hf or Zr could be checked. Other temperatures are nearly unchecked, and the cold values can be much lower still, as Si₃N₄'s was at 100 K.", "numerical_tests": "In tests on three to fourteen oxide cells each, other k-points, a higher cutoff or HSE06 moved the value at 300 K by under 2%. Twice the atoms moved Al₂O₃'s by 2%, and SiO₂'s by −1 ± 8%. VASP's force constants, with our own sum, agreed within 3% in two cells.", "cautions": ["Some of these results are doubtful; see the notes after them."], "at_300_k_w_per_m_k": 1.33, "its_standard_error_over_the_cells": 0.008, "by_cell_at_300_k_w_per_m_k": {"1": 1.33, "2": 1.33, "3": 1.36, "4": 1.31, "5": 1.34, "6": 1.31}, "thermal_diffusivity_at_300_k_mm2_per_s": 0.569, "by_temperature_w_per_m_k": {"100 K": 0.518, "150 K": 0.816, "200 K": 1.04, "250 K": 1.21, "300 K": 1.33, "400 K": 1.48, "500 K": 1.57, "600 K": 1.62}, "notes_on_the_results": {"cautions": ["In cells 1, 4, 5 and 6, halving or doubling the Gaussian changes the value at 100 K by 12 to 16%."]}}, "minimum_thermal_conductivity": {"method": "Cahill and Pohl's formula, for comparison, with the speeds of sound from Voigt's averages of VASP's r²SCAN+rVV10 elastic constants. For those a learned potential proposed how the ions follow a strain.", "known_error": "For about 75 oxides and nitrides, the value at 300 K was a median 1.0 times the measured one, and 0.7 to 1.6 for eight in ten. Such cells' Young's moduli average about a fifth under the measured ones, so the speeds are probably a tenth low.", "longitudinal_and_transverse_speeds_km_per_s": [8.44, 4.69], "at_300_k_w_per_m_k": 1.4, "at_high_temperature_w_per_m_k": 1.9}, "thermodynamics": {"method": "Our harmonic sums over the same r²SCAN+rVV10 modes of our DFT code, at constant volume.", "known_error": "They weren't checked against measurements. They leave out anharmonicity, expansion, the glass transition and the configurational entropy.", "heat_capacity_j_per_g_k": {"100 K": 0.207, "150 K": 0.369, "200 K": 0.514, "250 K": 0.632, "300 K": 0.726, "400 K": 0.855, "500 K": 0.934, "600 K": 0.984}, "vibrational_entropy_at_300_k_j_per_k_and_mole_of_atoms": 13.2, "zero_point_energy_mev_per_atom": 90.4}, "vibrations": {"method": "Our sums over the same harmonic r²SCAN+rVV10 modes and Allen–Feldman diffusivities of our DFT code, with the cells pooled. A participation ratio is 1 where all atoms share a mode's energy equally.", "known_error": "They weren't checked against measurements. In four cells of various glasses, VASP's wavenumbers agreed within about 5 cm⁻¹ (root mean square). So small a cell describes the lowest band poorly, and overstates a localised mode's participation ratio.", "columns": ["per cent of the modes", "their mean diffusivity in mm²/s", "per cent of the conductivity at 300 K", "their mean participation ratio at Γ", "per cent of the infrared intensity at Γ, by the Born charges of every cell"], "by_wavenumber_per_cm": {"0 to 100": [2.0, 1.583, 8.7, 0.19, 0.3], "100 to 200": [10.8, 0.76, 21.2, 0.37, 2.6], "200 to 300": [14.8, 0.658, 23.5, 0.45, 4.5], "300 to 400": [14.6, 0.606, 19.2, 0.47, 7.8], "400 to 500": [12.7, 0.497, 11.9, 0.46, 12.7], "500 to 600": [12.1, 0.383, 7.3, 0.41, 16.5], "600 to 700": [10.6, 0.28, 3.8, 0.32, 18.6], "700 to 800": [8.9, 0.243, 2.2, 0.24, 17.7], "800 to 900": [7.7, 0.244, 1.5, 0.2, 11.3], "900 to 1000": [4.3, 0.198, 0.5, 0.09, 5.6], "1000 to 1100": [1.2, 0.14, 0.1, 0.05, 1.9], "1100 to 1200": [0.2, 0.042, 0.0, 0.02, 0.6]}}, "dielectric_response": {"method": "Perturbation theory in r²SCAN+rVV10 by our DFT code, on a shifted 2×2×2 mesh, with the ions' part from the harmonic modes at Γ. One soft mode can dominate that part in a cell, so these are medians over every cell.", "known_error": "These weren't themselves checked against measurements. In 356 oxide cells both constants were a median 2% above those of a method in VASP, whose static constant erred by about 25% against measured oxides. That one was 1.6 to 1.8 times too high for five of nine films with much La or Zr, and only 0.4 to 0.6 of the four highest measured constants, those of Nb₂O₅, SrTa₂O₆, LaLuO₃ and a bismuth borate.", "electronic_dielectric_constant": 3.96, "static_dielectric_constant": 11.6, "mean_born_charges_e": {"Al": 2.69, "N": -2.49, "O": -2.17, "Sc": 3.49, "Si": 3.1}}, "run_times": ["r²SCAN+rVV10 relaxation, perturbation theory with a field and Allen–Feldman sums in our DFT code, 6 runs (97 to 99 atoms): 289 to 405 s each on 16 vCPUs (AMD EPYC)."]}